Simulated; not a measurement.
{"property": "binding of a point defect to a dislocation", "host": "GaAs", "host_structure": "zinc-blende", "dislocation": "30° Shockley partial", "burgers_vector": "1/6⟨112⟩, 2.31 Å long", "line": "⟨110⟩", "glide_plane": "{111}", "core": "Ga core", "form": "glide set, with its core atoms paired along the line", "defect": "interstitial F", "series": ["Interstitials at the 30° Shockley partial (Ga core) in GaAs, by defect", "Interstitial F at the dislocations of GaAs, by dislocation"], "definition": "The defect's energy in the perfect crystal less that at its best place found at the core, each over the same cell without it, so that a positive value means attraction. The defect is defined by the atoms added and removed, and may take any shape. The main value has the Fermi level at the middle of each method's own gap, and on each side the charge that HSE06 makes stable there, among those found. The cores' own bands keep their filling.", "cell": "A periodic cell of 576 atoms, 16.0 Å long along the line, has two straight dislocations of opposite sign, joined by a ribbon of intrinsic stacking fault. Each lies 19 Å from the nearest other, and the cell was strained to cancel its mean stress, except along the line. The two cores are chemically unlike, and can carry opposite charges, which shifts each one's electrostatic potential. One dislocation takes the defect.", "method": "Plane-wave PAW DFT in our DFT code, at 0 K, with no vibrations or spin–orbit coupling. Every run has a cutoff of 330 eV (the middle of its fade, and below the program's default for many elements), with our DFT code's larger frozen core for As, and Gaussian smearing of 0.01 eV. r²SCAN relaxed the structures, at its own lattice. The values in HSE06 and a dielectric-dependent r²SCAN hybrid (8.6% exact exchange, which is 1/ε∞ in r²SCAN) are single points on those. Each supercell's energy follows our DFT code's search for lower electronic states, magnetic ones included. The reference is a perfect supercell of 576 atoms with the same length along the line. Forces are under 0.02 eV/Å, at the k-point (¼, ¼, ¼). Charged cells have Kumagai and Oba's correction, with r²SCAN's static permittivity (a mean of 13.7), and the two cells are aligned by the potential at the atoms farthest from the cores. A charge counts only where our own test finds its carriers bound to the defect, and not spread through the cell or along a core. A carrier that only a hybrid's own relaxation would trap is missed.", "search": "At the core the learned potential PET-MAD made 96 relaxations, from unlike hollows and other places and from random leaps. At each charge of the main search another learned potential relaxed 76 starts. DFT relaxed 16 structures: the lowest of those, and at other charges its own lowest and some with a bond opened, and some for their likeness to the crystal's best. The perfect crystal was searched likewise, with 8 in DFT.", "known_errors": "This kind of calculation missed its small check against measurements. In Si, r²SCAN binds neutral O 44% and neutral B 90% more strongly than measured, and neutral Au 53% more weakly, though measurements average over sites. A weaker check of sites, mostly against images of nitride alloys, passed with 9 of 10: in eight cases in GaN, AlN and diamond (four from one experiment) r²SCAN puts the solute on the observed side of the core, as its size alone would, and in GaN it picks the dislocation that gathers more Al, but not the one that gathers more Mg. Binding energies in other hosts, and the charge levels, are unchecked. In 15 repeats, a cell with 1.8 times the atoms changed r²SCAN's binding by 0.025 eV (3%) on average, and by up to 0.08 eV (20%) for a charged dopant in GaAs. In 5, a longer line changed it by 0.016 eV (1%) on average. In 29 random cases, two searches from different seeds, one twice as wide and neither with exchanges of atoms, gave main values within 0.05 eV in 25. For a vacancy and an interstitial in SiC they differed by 0.6 and 0.7 eV (19 and 66%). In 6 cases the energy at some charge differed by over 0.1 eV, so the other charges and the levels are less sure. On 67 bindings in 14 semiconductors, r²SCAN in VASP differed by 0.024 eV (2%) on average, and at most by 0.18 eV (43%), for Cu in InP. That leaves out five in which VASP ended in another spin state, and those in which it gave no value. In 58 tests of r²SCAN, PBEsol and RPBE on small cells, these settings gave forces within 0.5% of those at 600 eV with the default cores.", "doubts": ["A charged defect's binding here includes the electrostatic potential of a charged line, which depends on the distance to the other core, and in a real crystal on its screening."], "charge": {"at_the_core": 1, "in_the_perfect_crystal": -1}, "binding_energy_eV": {"r²SCAN": 1.65, "HSE06": 1.75, "dielectric-dependent r²SCAN hybrid": 1.73}, "agreement": "All find attraction. They span 0.10 eV, or 6% of their mean size.", "by_charge": {"+1": {"r²SCAN at the core": "2 Ga at 1.92–1.93 Å, 0.0 μB", "r²SCAN in the perfect crystal": "1 As + 1 Ga at 1.87–1.95 Å, 0.0 μB, and metastable, as freeing carriers to a band gains 0.08 eV"}, "0": {"r²SCAN at the core": "leaves holes in a band", "r²SCAN in the perfect crystal": "leaves holes in a band"}, "−1": {"r²SCAN at the core": "1 Ga at 1.94 Å, 0.0 μB, and metastable, as freeing carriers to a band gains 0.52 eV", "r²SCAN in the perfect crystal": "4 Ga at 2.30–2.33 Å, 0.0 μB"}, "−2": {"r²SCAN at the core": "changes the other dislocation's bonds, probably by passing carriers to it", "r²SCAN in the perfect crystal": "not calculated"}, "−3": {"r²SCAN at the core": "changes the other dislocation's bonds, probably by passing carriers to it", "r²SCAN in the perfect crystal": "not calculated"}}, "charge_levels": {"about": "Transitions between the charges that count, in eV above the perfect crystal's valence edge, so with no shallow, hydrogen-like ones. HSE06 has only the charges that r²SCAN makes stable in or near its gap, at the core or in the crystal. The core's are given only within the window in which the clean core stays neutral, as judged by the clean array's bands and by opening a bond to trap two carriers.", "r²SCAN": {"crystal's_gap": 0.96, "in_the_perfect_crystal": "none found", "window": [0.18, 0.88], "at_the_core": "none found", "binding_eV_with_the_Fermi_level_at_the_window's_ends": [2.25, 0.85]}, "HSE06": {"crystal's_gap": 1.36, "in_the_perfect_crystal": {"+1/−1": 0.23}, "window": [0.42, 1.27], "at_the_core": "none found", "binding_eV_with_the_Fermi_level_at_the_window's_ends": [2.27, 0.57]}}, "by_place": {"about": "r²SCAN's binding at each unlike place that it relaxed, with the charge −1 there and in the perfect crystal. It leaves out 2 where the defect didn't hold that charge or the other dislocation changed, which may be lower.", "columns": ["x from the core's middle (Å)", "y", "the clean site's volume (% over the crystal's)", "nearest atoms", "binding (eV)"], "rows": [[0.7, -1.5, 4.7, "1 Ga at 1.94 Å", 0.18], [-6.5, -2.0, 0.5, "4 Ga at 2.10–2.55 Å", -0.01], [-2.3, 4.6, -1.8, "4 Ga at 2.20–2.51 Å", -0.22], [1.3, 4.8, -2.4, "4 Ga at 2.13–2.45 Å", -0.28]]}, "structures_in_r²SCAN": {"about": "Of the main states. Atoms are given in Å from the guest, with z along the line, and at the core y normal to {111}. The crystal's nearest neighbours are 2.45 Å apart. An interstitial's clean site is the six nearest atoms of the clean cell. A Löwdin charge depends on its basis, and suits only a comparison of the two places.", "clean_core": {"period_ang": 8.02, "in_8.02_ang_of_line": {"rings_of_3_4_5_or_7_atoms": {"5": 3}, "atoms_without_their_four_usual_neighbours": {"Ga bonded to 3 As and 1 Ga": 2}}, "shortest_and_longest_bonds_ang": {"Ga–As": [2.41, 2.56], "Ga–Ga": [2.48, 2.48]}, "least_and_greatest_bond_angle_deg": [88, 129]}, "at_the_core": {"ang_from_the_core's_middle": 0.7, "side": "the extra half-plane's (compressed)", "clean_site's_Voronoi_volume_percent_over_the_crystal's": -0.2, "electron's_potential_energy_at_the_clean_site_over_the_far_atoms'_eV": 0.44, "nearest_atoms": "2 Ga at 1.92–1.93 Å", "host_atoms_that_moved_over_0.3_bonds": 0, "Lowdin_charge_e": -0.47, "moment_added_to_the_cell_muB": 0.0, "charge_correction_eV": 0.06, "atoms": ["F 0.00 0.00 0.00", "Ga 0.07 0.00 1.92", "Ga -0.07 0.01 -1.93", "As 2.19 -1.11 1.71", "As -2.20 -1.09 -1.73", "As -0.01 2.41 -2.02", "As 0.02 2.40 2.09", "Ga 3.23 -0.23 -0.35", "Ga -3.24 -0.24 0.33", "Ga -1.13 3.12 0.06", "As -2.06 -1.05 2.40", "As 2.04 -1.06 -2.41", "As -3.38 2.22 0.22", "As 3.39 2.24 -0.16", "Ga 1.82 -3.53 1.25", "Ga -1.83 -3.51 -1.31", "Ga 2.32 3.13 1.89", "As -0.56 -4.24 0.79"]}, "in_the_perfect_crystal": {"nearest_atoms": "4 Ga at 2.30–2.33 Å", "host_atoms_that_moved_over_0.3_bonds": 0, "Lowdin_charge_e": -0.52, "moment_added_to_the_cell_muB": 0.0, "charge_correction_eV": 0.06, "atoms": ["F 0.00 0.00 0.00", "Ga -2.17 -0.77 0.00", "Ga 0.01 2.32 0.00", "Ga 1.10 -0.78 -1.90", "Ga 1.10 -0.78 1.90", "As -2.37 1.68 0.00", "As -1.18 -1.68 -2.06", "As -1.18 -1.68 2.06", "As 1.20 1.68 -2.05", "As 1.20 1.68 2.06", "As 2.38 -1.68 0.00"]}}, "run_times": ["r²SCAN relaxation of the host alone in the dipole's cell, with a search for lower electronic states, in our DFT code (576 atoms): 48 s on one H200.", "a search of a defect's sites and shapes, with the learned potential PET-MAD, 2 runs (576 atoms): 275 to 360 s each on 16 vCPUs (AMD EPYC).", "r²SCAN relaxation of the defect in the dipole's cell, with a search for lower electronic states, in our DFT code, 16 runs (577 atoms): 49 to 292 s each on one H100.", "relaxations with a learned potential, and not DFT, 11 runs (577 atoms): 7 to 22 s each on one shared H100.", "HSE06 single point of the defect in the dipole's cell, with a search for lower electronic states, in our DFT code, 3 runs (577 atoms): 110 s each on one H100.", "HSE06 single point of the host alone in the dipole's cell, with a search for lower electronic states, in our DFT code (576 atoms): 93 s on one H100.", "r²SCAN relaxation of carriers that the clean core traps, in the dipole's cell, with a search for lower electronic states, in our DFT code, 2 runs (576 atoms): 45 to 261 s each on one H200.", "HSE06 single point of carriers that the clean core traps, in the dipole's cell, with a search for lower electronic states, in our DFT code (576 atoms): 93 s on one H200.", "dielectric-dependent r²SCAN hybrid single point of the defect in the dipole's cell, with a search for lower electronic states, in our DFT code (577 atoms): 133 s on one H100.", "dielectric-dependent r²SCAN hybrid single point of the host alone in the dipole's cell, with a search for lower electronic states, in our DFT code (576 atoms): 113 s on one H200.", "r²SCAN relaxation of the host alone in the perfect supercell, with a search for lower electronic states, in our DFT code (576 atoms): 41 s on one H100.", "r²SCAN relaxation of the defect in the perfect supercell, with a search for lower electronic states, in our DFT code, 8 runs (577 atoms): 47 to 129 s each on one H100.", "HSE06 single point of the defect in the perfect supercell, with a search for lower electronic states, in our DFT code, 2 runs (577 atoms): 102 to 110 s each on one H100.", "HSE06 single point of the host alone in the perfect supercell, with a search for lower electronic states, in our DFT code (576 atoms): 87 s on one H200.", "dielectric-dependent r²SCAN hybrid single point of the defect in the perfect supercell, with a search for lower electronic states, in our DFT code (577 atoms): 133 s on one H100.", "dielectric-dependent r²SCAN hybrid single point of the host alone in the perfect supercell, with a search for lower electronic states, in our DFT code (576 atoms): 114 s on one H200."]}